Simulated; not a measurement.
{"material": "amorphous SiO₂/largely crystalline HfO₂ with an oxide layer of 75% Y and 25% Sc", "family": "dipole layers between amorphous silica and largely crystalline hafnia", "design": {"dopant": "Y", "codopant": "Sc", "share": 25}, "added_cations_1e14_per_cm2": {"Sc": 1.81, "Y": 5.44}, "method": "Learned potentials made this structure. NEP89 quenched the two films, and PET-MAD relaxed them, and then, with every mass set to 25 u, melted the middle of the stack at 5000 K, held it at 3200 K for 4.5 ps, cooled it to 1400 K in 9 ps and then to 100 K, and relaxed it. r²SCAN at 500 eV (PAW, Γ point, dipole correction) then relaxed it for up to 12 steps, towards 0.12 eV/Å. Atoms tagged 0 stayed where the potentials put them, and those tagged 2 moved as one body. The undoped stacks' and crystalline oxides' values were calculated beforehand in the DFT code, with the same PAW files. A threshold shift is the vacuum step of a blank, which is the same stack with a layer of HfO₂, less this stack's.", "check_against_measurements": "This method missed its check: for six elements, differences between mean shifts were 0.32 V off, where 0.25 was allowed and predicting no change gives 0.44. That supports a large change's direction, and not its size. The other quantities are unchecked. Measured with Sc alone, in other stacks: −0.05 V for a whole film of its oxide, with fixed charge taken out (Adachi et al., ECS Transactions 11(4), 157, 2007). Measured with Y alone, in other stacks: −0.14 V for 0.1 nm of its oxide, and −0.22 V for 0.7 nm (Zheng et al., IEEE Transactions on Electron Devices, 2022).", "limits": "There is no silicon channel, gate metal or fixed charge, and the layer was put at the interface by hand. The potentials have no explicit long-range electrostatics. PET-MAD's energies favour large dipoles more than r²SCAN's do, so it probably exaggerates differences between layers. The slab's free faces can set its gap. The melt's height is fixed by an assumed volume for each oxide, which the added thickness mostly repeats.", "note": "This is one small glass. Its step scatters from glass to glass by 0.6 to 1.2 V, depending on the layer, so only the mean of many is a prediction. A state's shares are as the DFT code divides it among the atoms, and another division would give other shares.", "zero_of_the_shifts": "The blank only adds HfO₂ to HfO₂, which should shift nothing, yet its vacuum step lies 0.26 ± 0.05 V from that of the stack with no layer, for an unknown cause. So the zero of these shifts is unsure by about that much, and those from the blank were mostly more negative than the measured ones.", "threshold_shift_of_all_cells_V": {"mean": -0.371, "standard_error": 0.071, "cells": 128, "mean_from_the_stack_with_no_layer": -0.106}, "r2SCAN": {"vacuum_step_hafnia_less_silica_eV": -0.429, "slab_gap_eV": 3.74, "highest_filled_state_shares": {"O": 0.93, "Si": 0.0, "Hf": 0.06, "Y": 0.0, "Sc": 0.0}, "lowest_empty_state_shares": {"O": 0.46, "Si": 0.0, "Hf": 0.54, "Y": 0.0, "Sc": 0.0}, "threshold_shift_V": -0.742, "largest_force_left_eV_per_angstrom": 0.118, "dopants": {"Sc": {"effective_coordination_number": 3.93, "oxygen_bond_angstrom": 2.007, "share_of_its_oxygens_on_Si": 0.86, "share_of_its_oxygens_on_Hf": 0.0}, "Y": {"effective_coordination_number": 4.48, "oxygen_bond_angstrom": 2.21, "share_of_its_oxygens_on_Si": 0.48, "share_of_its_oxygens_on_Hf": 0.57}}, "Si_O_Si_bridges": 41, "oxygens_on_one_Si": 14, "O_O_bonds": 0}, "structure_from_the_learned_potentials": {"cell_angstrom": [10.5, 10.5, 29.0], "elements": "O O O O O Si Si O O O O O O O Si O O Si O O O Si Si Si Si O O Si O O O Si O Si O O O O O O O Si O O O Si O Si O O Si Si O O Si O Si O O Si Si O O O Si O Si O O Si O Si Hf Hf Hf Hf Hf O O O O Hf O O Hf O Hf Hf Hf O O O O Hf O Hf O O O O O O O O O O O O O O O Hf Hf O Hf O Hf O O O Hf O Hf O O O O Hf O Hf O Hf Hf Hf O O O O O O O O O Hf O Y O O O O Y Y O Y O Y Sc Sc Y O O O O O", "tags": "11101111001111100001111010001011000001101101100001000001001011000110000121212121212221212211122211122221221121121221221211112211111121221221221111111111111111111111", "positions_angstrom": [[2.226, 1.165, 14.775], [7.616, 8.508, 15.447], [1.907, 4.857, 10.099], [6.349, 4.383, 5.728], [6.842, 9.098, 9.023], [6.179, 8.24, 14.703], [5.487, 5.74, 13.403], [6.167, 5.458, 11.884], [3.03, 7.819, 6.08], [0.044, 4.913, 8.459], [0.006, 0.287, 9.912], [0.903, 2.132, 11.279], [7.068, 8.018, 11.399], [8.6, 5.977, 10.87], [0.797, 0.704, 14.147], [4.617, 9.996, 6.249], [5.6, 1.878, 5.734], [1.66, 4.864, 8.515], [2.139, 3.711, 7.483], [4.108, 6.512, 13.006], [5.682, 9.334, 13.661], [7.166, 1.726, 11.223], [2.504, 8.868, 9.444], [7.954, 4.515, 5.992], [7.074, 6.422, 10.928], [3.749, 8.804, 8.429], [10.024, 2.492, 7.414], [2.183, 3.877, 5.862], [6.887, 2.508, 9.798], [4.959, 3.397, 7.808], [0.821, 10.482, 12.582], [9.921, 2.797, 11.414], [3.728, 3.622, 5.432], [8.817, 10.15, 6.128], [9.662, 0.844, 5.397], [1.021, 2.878, 5.266], [1.15, 9.013, 8.427], [5.955, 2.202, 12.171], [6.47, 6.515, 9.384], [2.187, 6.271, 7.92], [10.138, 4.09, 12.359], [4.33, 2.374, 11.786], [5.723, 0.973, 8.207], [9.2, 8.733, 9.959], [2.421, 10.241, 10.404], [6.803, 7.678, 8.279], [1.872, 5.429, 5.453], [10.202, 9.527, 8.911], [5.679, 7.827, 7.11], [5.262, 4.586, 14.55], [5.149, 3.364, 6.18], [10.038, 2.383, 5.786], [9.385, 9.998, 7.63], [8.171, 4.303, 7.608], [5.798, 0.552, 6.625], [4.311, 2.432, 10.123], [9.48, 3.697, 8.356], [8.848, 3.365, 5.246], [0.201, 9.89, 14.961], [4.233, 8.568, 6.915], [7.663, 9.171, 10.417], [9.484, 3.337, 9.928], [7.244, 10.468, 6.245], [8.555, 5.945, 5.476], [9.135, 7.288, 6.195], [3.618, 3.691, 12.445], [5.457, 2.372, 8.987], [8.223, 7.359, 7.554], [0.26, 7.228, 6.373], [1.817, 6.752, 6.408], [8.934, 8.699, 5.394], [1.121, 0.532, 11.074], [0.955, 1.366, 23.318], [10.13, 4.622, 19.503], [3.55, 3.116, 22.233], [4.77, 1.486, 17.725], [8.798, 6.616, 22.209], [9.856, 6.392, 14.928], [2.433, 4.864, 21.937], [1.529, 4.992, 18.941], [7.678, 4.867, 21.925], [4.947, 7.072, 17.608], [4.92, 3.12, 23.706], [7.362, 10.11, 23.743], [6.214, 1.364, 23.329], [8.285, 9.982, 20.069], [3.55, 6.618, 22.23], [9.837, 8.397, 19.442], [8.796, 10.116, 22.208], [2.107, 3.113, 23.754], [1.007, 9.954, 19.718], [9.172, 6.604, 20.082], [8.601, 2.029, 11.905], [6.215, 4.866, 23.326], [10.165, 3.115, 23.684], [0.959, 4.863, 23.32], [2.809, 1.094, 18.022], [4.972, 0.278, 16.327], [8.067, 4.434, 15.781], [4.96, 1.372, 21.747], [4.96, 8.366, 21.746], [7.364, 6.616, 23.74], [2.105, 6.616, 23.746], [0.978, 7.52, 18.743], [7.679, 8.365, 21.922], [10.207, 1.369, 21.728], [1.463, 4.479, 15.525], [9.815, 5.454, 17.622], [10.208, 8.37, 21.73], [9.016, 0.98, 17.691], [6.128, 8.037, 18.926], [6.216, 8.363, 23.324], [1.339, 5.987, 16.994], [7.363, 3.117, 23.742], [0.959, 8.367, 23.317], [1.671, 7.629, 15.983], [3.548, 10.119, 22.229], [4.919, 10.119, 23.701], [3.542, 8.595, 17.881], [2.104, 10.116, 23.75], [6.175, 4.232, 16.59], [3.51, 6.747, 20.104], [7.902, 1.609, 19.087], [3.876, 9.974, 20.206], [10.166, 6.617, 23.684], [4.919, 6.617, 23.706], [0.48, 2.733, 19.31], [6.095, 9.413, 20.169], [4.423, 3.092, 16.504], [8.533, 6.561, 16.384], [5.308, 5.003, 18.41], [3.521, 4.871, 19.325], [8.796, 3.116, 22.21], [1.807, 1.432, 19.675], [2.432, 1.368, 21.934], [10.207, 4.864, 21.732], [3.329, 2.977, 20.055], [2.434, 8.369, 21.936], [4.958, 4.87, 21.747], [8.609, 3.261, 20.033], [10.163, 10.122, 23.683], [7.678, 1.365, 21.931], [6.689, 2.634, 17.766], [2.538, 8.539, 19.528], [2.857, 7.785, 10.595], [3.207, 9.578, 15.876], [10.241, 1.914, 14.289], [6.603, 6.248, 16.754], [2.72, 8.943, 13.844], [7.282, 0.107, 11.027], [4.026, 9.383, 12.337], [3.184, 3.259, 14.732], [1.113, 6.435, 12.27], [0.869, 7.87, 14.034], [9.145, 8.267, 17.546], [9.919, 4.059, 14.663], [2.9, 5.916, 11.595], [10.437, 5.52, 10.981], [8.938, 10.024, 16.221], [6.084, 0.601, 19.125], [3.285, 5.852, 17.426], [3.672, 1.027, 12.325], [6.551, 6.796, 14.02], [4.954, 8.003, 15.786]]}, "structure_after_r2SCAN": {"cell_angstrom": [10.5, 10.5, 29.0], "elements": "O O O O O Si Si O O O O O O O Si O O Si O O O Si Si Si Si O O Si O O O Si O Si O O O O O O O Si O O O Si O Si O O Si Si O O Si O Si O O Si Si O O O Si O Si O O Si O Si Hf Hf Hf Hf Hf O O O O Hf O O Hf O Hf Hf Hf O O O O Hf O Hf O O O O O O O O O O O O O O O Hf Hf O Hf O Hf O O O Hf O Hf O O O O Hf O Hf O Hf Hf Hf O O O O O O O O O Hf O Y O O O O Y Y O Y O Y Sc Sc Y O O O O O", "tags": "11101111001111100001111010001011000001101101100001000001001011000110000121212121212221212211122211122221221121121221221211112211111121221221221111111111111111111111", "positions_angstrom": [[2.3, 1.259, 14.628], [7.743, 8.59, 15.194], [1.94, 4.828, 10.081], [6.349, 4.383, 5.728], [6.848, 9.097, 9.019], [6.304, 8.3, 14.471], [5.628, 5.75, 13.282], [6.311, 5.376, 11.797], [3.03, 7.819, 6.08], [0.044, 4.913, 8.459], [0.028, 0.306, 9.874], [0.922, 2.15, 11.24], [7.126, 7.97, 11.349], [8.683, 5.987, 10.696], [0.872, 0.764, 14.051], [4.617, 9.996, 6.249], [5.6, 1.878, 5.734], [1.66, 4.864, 8.515], [2.139, 3.711, 7.483], [4.27, 6.537, 12.85], [5.833, 9.381, 13.404], [7.166, 1.721, 11.206], [2.496, 8.856, 9.427], [7.954, 4.515, 5.992], [7.158, 6.387, 10.846], [3.749, 8.804, 8.429], [10.024, 2.492, 7.414], [2.183, 3.877, 5.862], [6.902, 2.506, 9.778], [4.959, 3.397, 7.808], [0.828, 10.495, 12.515], [9.923, 2.778, 11.401], [3.728, 3.622, 5.432], [8.817, 10.15, 6.128], [9.662, 0.844, 5.397], [1.021, 2.878, 5.266], [1.15, 9.013, 8.427], [5.947, 2.204, 12.137], [6.46, 6.499, 9.348], [2.187, 6.271, 7.92], [10.128, 4.091, 12.314], [4.33, 2.386, 11.736], [5.723, 0.973, 8.207], [9.215, 8.748, 9.966], [2.438, 10.245, 10.345], [6.803, 7.678, 8.279], [1.872, 5.429, 5.453], [10.202, 9.527, 8.911], [5.679, 7.827, 7.11], [5.39, 4.612, 14.424], [5.149, 3.364, 6.18], [10.038, 2.383, 5.786], [9.385, 9.998, 7.63], [8.171, 4.303, 7.608], [5.798, 0.552, 6.625], [4.313, 2.459, 10.084], [9.48, 3.697, 8.356], [8.848, 3.365, 5.246], [0.37, 9.943, 14.901], [4.233, 8.568, 6.915], [7.673, 9.167, 10.411], [9.49, 3.298, 9.907], [7.244, 10.468, 6.245], [8.555, 5.945, 5.476], [9.135, 7.288, 6.195], [3.648, 3.725, 12.374], [5.471, 2.376, 8.976], [8.223, 7.359, 7.554], [0.26, 7.228, 6.373], [1.817, 6.752, 6.408], [8.934, 8.699, 5.394], [1.158, 0.554, 11.023], [1.146, 1.466, 23.006], [10.289, 4.724, 19.209], [3.741, 3.216, 21.921], [4.906, 1.534, 17.529], [8.989, 6.716, 21.898], [9.943, 6.458, 14.654], [2.624, 4.965, 21.626], [1.692, 5.114, 18.733], [7.869, 4.967, 21.613], [5.087, 7.17, 17.367], [5.112, 3.22, 23.394], [7.554, 10.21, 23.431], [6.406, 1.464, 23.017], [8.496, 10.078, 19.767], [3.742, 6.718, 21.918], [10.019, 8.505, 19.141], [8.987, 10.216, 21.897], [2.298, 3.214, 23.442], [1.166, 10.043, 19.446], [9.355, 6.713, 19.779], [8.606, 2.001, 11.882], [6.406, 4.966, 23.014], [10.356, 3.216, 23.373], [1.15, 4.963, 23.008], [2.94, 1.093, 17.742], [5.097, 0.42, 16.05], [8.176, 4.517, 15.616], [5.151, 1.472, 21.436], [5.151, 8.466, 21.434], [7.555, 6.716, 23.429], [2.296, 6.716, 23.435], [1.16, 7.623, 18.452], [7.87, 8.465, 21.61], [10.398, 1.469, 21.416], [1.586, 4.532, 15.37], [9.982, 5.546, 17.335], [10.399, 8.47, 21.418], [9.153, 1.103, 17.424], [6.3, 8.165, 18.627], [6.408, 8.463, 23.013], [1.511, 6.086, 16.796], [7.554, 3.217, 23.431], [1.15, 8.467, 23.006], [1.839, 7.684, 15.739], [3.739, 10.219, 21.917], [5.11, 10.219, 23.389], [3.688, 8.68, 17.611], [2.295, 10.216, 23.438], [6.301, 4.325, 16.44], [3.694, 6.858, 19.799], [8.07, 1.701, 18.842], [4.072, 10.068, 19.899], [10.357, 6.717, 23.372], [5.11, 6.718, 23.394], [0.646, 2.826, 18.934], [6.299, 9.492, 19.9], [4.505, 3.213, 16.452], [8.652, 6.681, 16.121], [5.51, 5.145, 18.226], [3.698, 4.95, 19.063], [8.987, 3.217, 21.898], [1.946, 1.533, 19.38], [2.623, 1.468, 21.623], [10.398, 4.964, 21.42], [3.496, 3.041, 19.738], [2.625, 8.47, 21.625], [5.149, 4.971, 21.435], [8.792, 3.361, 19.748], [10.354, 10.222, 23.371], [7.87, 1.465, 21.62], [6.834, 2.716, 17.563], [2.704, 8.643, 19.261], [2.851, 7.76, 10.551], [3.323, 9.69, 15.66], [10.266, 1.925, 14.186], [6.739, 6.354, 16.516], [2.832, 9.006, 13.634], [7.266, 0.1, 11.0], [4.135, 9.389, 12.146], [3.288, 3.316, 14.683], [1.201, 6.395, 12.215], [0.962, 7.956, 13.852], [9.298, 8.38, 17.257], [10.031, 4.104, 14.609], [2.979, 5.867, 11.562], [10.506, 5.503, 10.951], [9.01, 10.161, 15.963], [6.277, 0.659, 18.854], [3.469, 5.89, 17.162], [3.656, 1.032, 12.209], [6.691, 6.829, 13.848], [5.084, 8.101, 15.547]]}, "run_times": ["melt and quench of 2 cells with the learned potential PET-MAD, 64 runs (164 atoms): 2,374 to 6,176 s each on 4 vCPUs (AMD EPYC, Intel Xeon).", "r²SCAN relaxation, 128 runs (164 atoms): 116 to 1,543 s each on 16 vCPUs (AMD EPYC, Intel Xeon).", "HSE06 single point, 4 runs (164 atoms): 417 to 856 s each on 16 vCPUs (AMD EPYC, Intel Xeon)."]}